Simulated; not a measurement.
{"material": "amorphous Ti₀.₅Zr₀.₅O₁.₄₅N₀.₃₆ on GaN", "family": "amorphous insulators on GaN and silicon carbide", "design": {"channel": "GaN", "host": "Zr", "guest": "Ti", "share": 0.5, "nitrogen": 0.2}, "what": "one cell of amorphous Ti₀.₅Zr₀.₅O₁.₄₅N₀.₃₆", "formula": "Ti19Zr19N14O55", "method": "Quenched from the melt with the learned potential PET-MAD, which also gave the vibrations, and relaxed with its cell in r²SCAN (our DFT code). The gap with vibrations is from one snapshot, so its difference from the gap at rest is noisy. A gap is at Γ. It passes over one filled level for every 20 anions, and up to as many empty ones that are spread over fewer than ten atoms. The optical permittivity is from r²SCAN in VASP.", "check_against_measurements": {"summary": "Barriers for holes were compared with 18 photoemission values from three groups, mostly of simple oxides on GaN. A change of insulator within one group's values was 0.63 eV off, against 1.03 eV for predicting no change, but among the metal oxides alone it was hardly better than predicting no change. Barriers for electrons failed the same check (1.6 eV off, no better than no change), and oxynitrides, the interface's own dipole and the other properties are unchecked.", "properties": {"barrier for holes": {"bar": "missed, with an error in a change of 0.63 eV, where 0.5 was allowed and predicting no change gives 1.03", "least_change_taken_as_resolved": "0.65 eV"}}, "failed": {"barrier for electrons": "an error in a change of 1.63 eV, against a bar of 0.50 and 1.60 for predicting no change"}}, "known_limit": "Against 12 measured cases on GaN and SiC, ten of this method's conduction edges were within about 0.8 eV, as often high as low. MgO's was about 3 eV too low, and that of an oxide of Al and Ti 1.5 eV too high. So a change in the barrier for electrons between insulators was no better than predicting none.", "caveats": ["By our own rule, a cell is partly crystallised if its cations' strongest Bragg peak is over half a perfect crystal's. Glassy ones have 0.15 to 0.4 of it, and some lie between.", "The hybrid's gaps of these glasses can miss those of real films by about 2 eV either way. Silica's is 9.9 eV against a measured 8.9 (Afanas'ev and Stesmans, 2000), and MgO's barriers on GaN are 2.3 eV for holes and 0.1 for electrons, against a measured 1.2 and 2.8 (Supardan and colleagues, 2019)."], "quench_ps": 13.8, "partly_crystallised": false, "density_g_cm3": 4.715, "optical_permittivity_zz": 5.7, "gap_ev": {"r2scan": 2.467, "hse06": 3.421, "dielectric_dependent_pbe0": 3.56, "dielectric_dependent_pbe0_with_vibrations": 3.444}, "cations": {"Ti": {"anions_around": 5.526, "median_bond_angstrom": 1.949}, "Zr": {"anions_around": 6.737, "median_bond_angstrom": 2.149}}, "largest_force_left_ev_angstrom": 0.045, "structure_from_learned_potential": {"lattice_angstrom": [[11.064, 0.0, 0.0], [0.0, 11.064, 0.0], [0.0, 0.0, 11.064]], "sites_fractional": [["Zr", 0.2236, 0.6312, 0.8148], ["Zr", 0.1503, 0.7486, 0.1177], ["Ti", 0.0663, 0.2803, 0.9203], ["O", 0.3216, 0.6342, 0.0964], ["O", 0.6489, 0.9378, 0.4923], ["Zr", 0.3113, 0.303, 0.7845], ["O", 0.5394, 0.0764, 0.7239], ["Ti", 0.2801, 0.4344, 0.4183], ["N", 0.4822, 0.141, 0.5026], ["O", 0.1235, 0.3057, 0.7612], ["O", 0.4493, 0.9477, 0.963], ["Zr", 0.3684, 0.0193, 0.8118], ["O", 0.0709, 0.8857, 0.0197], ["Zr", 0.2981, 0.9668, 0.2946], ["N", 0.2844, 0.3669, 0.5768], ["O", 0.5371, 0.6845, 0.2363], ["O", 0.2315, 0.338, 0.9587], ["O", 0.7394, 0.8656, 0.9356], ["O", 0.5438, 0.6863, 0.9163], ["Ti", 0.5908, 0.2049, 0.6542], ["O", 0.3849, 0.5715, 0.4175], ["Ti", 0.6762, 0.6326, 0.6107], ["N", 0.7941, 0.3063, 0.0971], ["N", 0.9019, 0.238, 0.8443], ["O", 0.0538, 0.1872, 0.2034], ["Zr", 0.9873, 0.8336, 0.3636], ["Zr", 0.226, 0.4767, 0.0691], ["Zr", 0.4403, 0.7734, 0.0524], ["O", 0.6603, 0.2759, 0.4306], ["Ti", 0.0714, 0.9372, 0.6713], ["Ti", 0.4597, 0.7398, 0.7476], ["O", 0.0354, 0.098, 0.5899], ["O", 0.3092, 0.6932, 0.6556], ["N", 0.9259, 0.9892, 0.7592], ["O", 0.7864, 0.7919, 0.293], ["O", 0.2299, 0.0798, 0.4278], ["Ti", 0.0608, 0.5609, 0.322], ["O", 0.168, 0.7302, 0.3129], ["O", 0.6638, 0.1107, 0.9617], ["Zr", 0.2496, 0.7047, 0.4838], ["Ti", 0.9544, 0.6434, 0.7544], ["O", 0.7108, 0.4694, 0.5958], ["O", 0.353, 0.2928, 0.3598], ["O", 0.094, 0.5608, 0.7023], ["Ti", 0.8043, 0.1799, 0.9795], ["Ti", 0.6996, 0.7235, 0.8704], ["O", 0.4807, 0.3275, 0.7057], ["Ti", 0.8186, 0.3986, 0.7467], ["O", 0.6063, 0.6915, 0.4717], ["N", 0.0931, 0.9605, 0.2571], ["Ti", 0.6354, 0.3911, 0.1179], ["O", 0.5523, 0.4419, 0.9922], ["O", 0.5456, 0.4254, 0.2629], ["O", 0.1096, 0.1344, 0.9735], ["O", 0.9413, 0.66, 0.4053], ["Zr", 0.7478, 0.0955, 0.4184], ["Zr", 0.9337, 0.5495, 0.0275], ["O", 0.3003, 0.8619, 0.1394], ["O", 0.3396, 0.7642, 0.8735], ["O", 0.8952, 0.0426, 0.0425], ["N", 0.9096, 0.3474, 0.61], ["O", 0.5611, 0.8804, 0.1449], ["O", 0.3466, 0.4976, 0.8347], ["Zr", 0.8094, 0.3861, 0.447], ["O", 0.1935, 0.4681, 0.2483], ["Zr", 0.9193, 0.8892, 0.9108], ["Ti", 0.5453, 0.5753, 0.3495], ["N", 0.4194, 0.8811, 0.4115], ["O", 0.6392, 0.7725, 0.7238], ["O", 0.0305, 0.39, 0.0586], ["O", 0.9057, 0.9881, 0.4184], ["O", 0.7664, 0.5632, 0.1143], ["Zr", 0.5524, 0.4623, 0.8115], ["O", 0.7145, 0.5522, 0.8087], ["Ti", 0.9055, 0.1439, 0.6909], ["Ti", 0.8223, 0.6277, 0.2647], ["O", 0.8791, 0.6975, 0.9072], ["Ti", 0.928, 0.3062, 0.2107], ["N", 0.1224, 0.6079, 0.9785], ["Ti", 0.314, 0.2005, 0.5169], ["O", 0.1134, 0.293, 0.4424], ["N", 0.9851, 0.6663, 0.1762], ["N", 0.1501, 0.5459, 0.4732], ["O", 0.7186, 0.5334, 0.3616], ["Zr", 0.0459, 0.1257, 0.3894], ["O", 0.9304, 0.4848, 0.8436], ["O", 0.6794, 0.3141, 0.7848], ["Zr", 0.5425, 0.0572, 0.0879], ["O", 0.5168, 0.5934, 0.68], ["O", 0.7537, 0.1428, 0.6125], ["O", 0.5568, 0.2438, 0.1336], ["N", 0.6355, 0.0575, 0.279], ["Zr", 0.6083, 0.8544, 0.3229], ["O", 0.3984, 0.0897, 0.2153], ["N", 0.8778, 0.2249, 0.3566], ["Ti", 0.0518, 0.0438, 0.1058], ["O", 0.1038, 0.8384, 0.5213], ["O", 0.1957, 0.9657, 0.7625], ["Ti", 0.4951, 0.9708, 0.5399], ["O", 0.0471, 0.7818, 0.7753], ["O", 0.3044, 0.1468, 0.6736], ["N", 0.9268, 0.4541, 0.2962], ["Zr", 0.094, 0.3976, 0.5974], ["O", 0.3835, 0.1753, 0.8925], ["O", 0.4327, 0.888, 0.6783], ["Zr", 0.5171, 0.2261, 0.3167], ["O", 0.8457, 0.6725, 0.6415]]}, "structure_after_r2scan": {"lattice_angstrom": [[11.144, 0.416, -0.311], [0.416, 11.193, 0.057], [-0.311, 0.057, 10.523]], "sites_fractional": [["Zr", 0.2357, 0.6385, 0.8332], ["Zr", 0.1343, 0.7458, 0.1074], ["Ti", 0.0905, 0.279, 0.939], ["O", 0.3107, 0.638, 0.0581], ["O", 0.6714, 0.9434, 0.4934], ["Zr", 0.3325, 0.2945, 0.8098], ["O", 0.57, 0.0639, 0.724], ["Ti", 0.3073, 0.4417, 0.4143], ["N", 0.511, 0.1541, 0.5019], ["O", 0.146, 0.3126, 0.777], ["O", 0.4775, 0.9289, 0.943], ["Zr", 0.3558, 0.002, 0.8082], ["O", 0.0205, 0.8852, 0.0177], ["Zr", 0.3156, 0.966, 0.2789], ["N", 0.2996, 0.3678, 0.5817], ["O", 0.516, 0.6916, 0.225], ["O", 0.254, 0.3365, 0.9947], ["O", 0.7075, 0.846, 0.999], ["O", 0.5365, 0.6713, 0.921], ["Ti", 0.59, 0.201, 0.6589], ["O", 0.3775, 0.5907, 0.4324], ["Ti", 0.6827, 0.6293, 0.6292], ["N", 0.7785, 0.3173, 0.1021], ["N", 0.9185, 0.2477, 0.8434], ["O", 0.0654, 0.1812, 0.2114], ["Zr", 0.9763, 0.8225, 0.348], ["Zr", 0.3451, 0.46, 0.0883], ["Zr", 0.4308, 0.7799, 0.0492], ["O", 0.6576, 0.2883, 0.3516], ["Ti", 0.0545, 0.93, 0.6877], ["Ti", 0.4678, 0.7407, 0.7492], ["O", 0.0204, 0.0816, 0.5903], ["O", 0.3166, 0.6953, 0.6603], ["N", 0.9041, 0.9937, 0.7675], ["O", 0.782, 0.7849, 0.2801], ["O", 0.2392, 0.0634, 0.4213], ["Ti", 0.0695, 0.5412, 0.2963], ["O", 0.1573, 0.7138, 0.3173], ["O", 0.693, 0.0868, 0.9589], ["Zr", 0.2025, 0.681, 0.5133], ["Ti", 0.9673, 0.6591, 0.7499], ["O", 0.7113, 0.4598, 0.5923], ["O", 0.3228, 0.281, 0.3566], ["O", 0.1193, 0.5793, 0.6797], ["Ti", 0.7846, 0.2183, 0.9564], ["Ti", 0.7065, 0.7036, 0.9236], ["O", 0.4959, 0.3243, 0.7427], ["Ti", 0.8326, 0.4013, 0.7441], ["O", 0.6171, 0.6783, 0.466], ["N", 0.0921, 0.948, 0.2557], ["Ti", 0.6359, 0.378, 0.1678], ["O", 0.5376, 0.4586, 0.0359], ["O", 0.4622, 0.4347, 0.2699], ["O", 0.1363, 0.1271, 0.9812], ["O", 0.9404, 0.6473, 0.3963], ["Zr", 0.7451, 0.0999, 0.4023], ["Zr", 0.9462, 0.5563, 0.0067], ["O", 0.2729, 0.8636, 0.1151], ["O", 0.3353, 0.7855, 0.8662], ["O", 0.9007, 0.0837, 0.0489], ["N", 0.9218, 0.3508, 0.6034], ["O", 0.4936, 0.9057, 0.1682], ["O", 0.3576, 0.4865, 0.8618], ["Zr", 0.8063, 0.3802, 0.4365], ["O", 0.2131, 0.4802, 0.2226], ["Zr", 0.8496, 0.9354, 0.94], ["Ti", 0.5276, 0.587, 0.3501], ["N", 0.4465, 0.9043, 0.4147], ["O", 0.6409, 0.7611, 0.7395], ["O", 0.0105, 0.3811, 0.0529], ["O", 0.8973, 0.9837, 0.3947], ["O", 0.7697, 0.6056, 0.0712], ["Zr", 0.5597, 0.4703, 0.8398], ["O", 0.7236, 0.5447, 0.8199], ["Ti", 0.9045, 0.1474, 0.6912], ["Ti", 0.8241, 0.6256, 0.2543], ["O", 0.87, 0.7257, 0.8822], ["Ti", 0.9327, 0.2964, 0.2069], ["N", 0.0979, 0.6293, 0.9526], ["Ti", 0.2844, 0.2087, 0.5157], ["O", 0.121, 0.2522, 0.4862], ["N", 0.9788, 0.6645, 0.1683], ["N", 0.1518, 0.5131, 0.4547], ["O", 0.692, 0.5107, 0.2996], ["Zr", 0.0487, 0.0974, 0.3898], ["O", 0.9504, 0.4955, 0.8139], ["O", 0.6992, 0.3207, 0.8297], ["Zr", 0.5379, 0.0619, 0.0651], ["O", 0.5207, 0.5875, 0.6874], ["O", 0.752, 0.1792, 0.5986], ["O", 0.5427, 0.2486, 0.1251], ["N", 0.6353, 0.0496, 0.258], ["Zr", 0.6083, 0.865, 0.3221], ["O", 0.3845, 0.1049, 0.1973], ["N", 0.884, 0.2206, 0.3572], ["Ti", 0.0581, 0.037, 0.0992], ["O", 0.078, 0.8332, 0.5213], ["O", 0.1812, 0.9775, 0.7727], ["Ti", 0.5212, 0.9825, 0.5516], ["O", 0.0707, 0.779, 0.7619], ["O", 0.3225, 0.1458, 0.6824], ["N", 0.9291, 0.445, 0.2947], ["Zr", 0.1002, 0.4004, 0.6032], ["O", 0.4044, 0.1493, 0.9172], ["O", 0.4349, 0.8942, 0.6745], ["Zr", 0.4871, 0.215, 0.3074], ["O", 0.8459, 0.6639, 0.6311]]}, "run_times": ["r²SCAN and HSE06 on the channel's crystal in our DFT code (4 atoms): 11 s on 16 vCPUs (Intel Xeon).", "melt, quench and vibrations of the glass with PET-MAD, 6 runs (107 atoms): 2,692 to 2,924 s each on 4 vCPUs (AMD EPYC).", "r²SCAN relaxation of the glass in our DFT code, 6 runs (107 atoms): 212 to 533 s each on 16 vCPUs (AMD EPYC, Intel Xeon).", "levels of the glass in our DFT code, once with HSE06 and twice with dielectric-dependent PBE0, 6 runs (107 atoms): 325 to 610 s each on 16 vCPUs (AMD EPYC, Intel Xeon).", "melt and quench of the insulator on the channel with PET-MAD, 10 runs (289 atoms): 1,182 to 1,718 s each on 16 vCPUs (AMD EPYC).", "r²SCAN relaxation of the stack in our DFT code, 10 runs (379 atoms): 376 to 1,100 s each on 16 vCPUs (AMD EPYC, Intel Xeon)."]}